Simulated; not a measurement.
{"formula": "CsTe2O6", "space_group": "R-3m", "property": "elastic stiffness", "method": {"name": "r²SCAN, from the stresses under strains of about 1% with the atoms relaxed, at 0 K", "program": "dft", "known_error": "In our tests of r²SCAN on semiconductors and insulators without moments, the bulk modulus was typically 6% from the measured one (167 crystals), and the shear modulus 4%, mostly too high (57)."}, "notes": ["The constants are the independent ones, in Voigt's notation, with x along a and y in the plane of a and b.", "The first three moduli are a polycrystal's, as Hill's means of Reuss's and Voigt's bounds, and they give the sound speeds and the Debye temperature. The hydrostatic bulk modulus is a single crystal's, in the limit of zero pressure. The minimum conductivity is Cahill's estimate of what vibrations alone would carry in the same solid fully disordered, at high temperature, and isn't the crystal's.", "An elastically stable crystal can still have unstable vibrations.", "The values leave out spin–orbit coupling."], "structure": {"cell": {"a": 7.317, "c": 18.374}, "sites": [["Cs", "6c", 0, 0, 0.3772], ["Te", "3a", 0, 0, 0], ["Te", "9d", 0.5, 0, 0.5], ["O", "18h", 0.1299, 0.8701, 0.1851], ["O", "18h", 0.1363, 0.8637, 0.9348]], "relaxed_in": "r²SCAN", "starting_structure": "a measured one from the Crystallography Open Database"}, "values": {"bulk_modulus_GPa": 116, "shear_modulus_GPa": 74.3, "young_modulus_GPa": 184, "poisson_ratio": 0.24, "elastically_stable": true, "elastic_constants_GPa": {"C11": 229, "C12": 63.5, "C13": 63.9, "C33": 204, "C44": 67.7, "C14": 8.5}, "density_g_per_cm3": 5.66, "hydrostatic_bulk_modulus_GPa": 116, "bulk_modulus_bounds_GPa": [116, 116], "shear_modulus_bounds_GPa": [73.6, 75.0], "universal_anisotropy_index": 0.1, "bulk_over_shear_modulus": 1.56, "young_moduli_along_x_y_z_GPa": [198, 198, 176], "linear_compressibilities_along_x_y_z_per_TPa": [2.72, 2.72, 3.21], "longitudinal_sound_speed_km_per_s": 6.16, "transverse_sound_speed_km_per_s": 3.62, "mean_sound_speed_km_per_s": 4.01, "debye_temperature_K": 477, "minimum_lattice_thermal_conductivity_W_per_m_K": 1.2}, "ground_state": {"method": "r²SCAN", "program": "dft", "energy_above_hull_meV_per_atom": 0, "magnetic_order": "none"}, "notes_on_the_results": {"notes": ["The remaining notes are on the crystal's structure and ground state.", "At its size, the gap in r²SCAN is typically 20 to 40% too narrow, by our tests, and can be under half the real one."]}, "run_times": {"this_property": ["r²SCAN relaxation in a fixed cell for the elastic constants, 5 runs (18 atoms, 4×4×4 k-mesh): from 8 s (5 steps) to 17 s (7 steps) on 16 vCPUs (AMD EPYC), summing to 73 s."]}}